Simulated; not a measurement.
{"formula": "Se", "space_group": "P3_121", "property": "surface energy and band edges", "of": {"face": "(0 1 -1 1)", "terminations": ["half a plane of Se, with Se at 1.31 Å and Se at 1.68 Å beneath it as cut", "half a plane of Se, with Se at 1.31 Å and Se at 1.68 Å beneath it as cut"]}, "method": {"name": "r²SCAN+rVV10 on a slab, with HSE06 for the band edges that are marked so", "program": "dft", "known_error": "In our tests on ten faces, ionisation energies were on average 0.4 eV off in HSE06 and 0.8 in r²SCAN, and up to 1.1 and 1.7 too low (MgO), and seven faces' affinities 0.3 and 0.4 eV off on average, and up to 0.9 and 1.2; the surface energy is untested."}, "notes": ["Layers, chains or molecules can stay where the learned potential left them, with forces under the limit, so the outer atoms' moves are unsure.", "The cut leaves half of one plane on each side, and a face that ends in a whole plane can have very different values.", "The cut breaks 3.7 Se–Se (2.39 Å) bonds per nm², for the two new faces together.", "The slab's two sides end in the same planes, but their atoms may lie differently, so its energy and stress are their means, and any pair of numbers has one for each.", "The slab is bare and stoichiometric. A learned potential (PET-OMat) chose its cut and starting positions, from which r²SCAN+rVV10 relaxed it, with its middle held. A reconstruction may have been missed."], "caution": "Some of these results are doubtful; see the notes after them.", "structure": {"cell": {"a": 4.299, "c": 5.036}, "sites": [["Se", "3a", 0.2282, 0, "1/3"]], "relaxed_in": "r²SCAN+rVV10", "starting_structure": "a measured one from the Crystallography Open Database", "slab": {"atoms": 42, "thickness_A": 21.0, "surface_cell": {"a": 6.62, "b": 8.6, "gamma": 71.1}}}, "values": {"mean_surface_energy_J_per_m2": 0.26, "ionisation_energy_eV": [5.19, 5.19], "electron_affinity_eV": [4.12, 4.13], "ionisation_energy_hse06_eV": [5.42, 5.42], "electron_affinity_hse06_eV": [3.84, 3.84], "mean_tensile_surface_stress_averaged_over_directions_N_per_m": 0.2, "outer_atoms_move_out_from_slab_middle_A": [{"Se": -0.12}, {"Se": -0.18}]}, "measured": ["Measured on Se (P3121): electron affinity 3.7 eV.", "Measured on Se (hexagonal, P3121): electron affinity 4.73 eV.", "Measured on Se (P3121): ionisation energy 6 eV (photoemission threshold).", "Measured on Se (P3121): mean surface energy 0.291 J/m² (sessile drop)."], "ground_state": {"method": "r²SCAN+rVV10", "program": "dft", "energy_above_hull_meV_per_atom": 0, "magnetic_order": "none"}, "notes_on_the_results": {"notes": ["Relaxing forms new Se–Se bonds of 2.32 Å in place of severed ones.", "It moves Se atoms by up to 1.2 Å, so the values are of a face that has rearranged, and may no longer end as it was cut.", "The remaining notes are on the crystal's structure and ground state.", "At its size, the gap in r²SCAN+rVV10 is typically 20 to 40% too narrow, by our tests, and can be under half the real one."]}, "run_times": {"this_property": ["The learned potential PET-OMat, first guess at the structure, which DFT may not use (3 atoms): 11 s on 4 vCPUs (Intel Xeon).", "The learned potential PET-OMat, screening and relaxations of candidate slabs, 3 runs (at most 128 atoms): from 43 s (1 face) to 1.9 min (12 faces) on 16 vCPUs, summing to 3.4 min.", "r²SCAN+rVV10 relaxation in a fixed cell, 6 runs (cell with vacuum): from 8 s (12 atoms, 16 k-points, 4 steps) to 38 s (42 atoms, 6 k-points, 6 steps) on 16 vCPUs (AMD EPYC), summing to 2.2 min.", "r²SCAN+rVV10 single point, 8 runs: from 5 s (3 atoms, 144 k-points) to 25 s (21 atoms, 12 k-points, cell with vacuum) on 4 vCPUs (AMD EPYC), summing to 1.8 min.", "r²SCAN+rVV10 single point, 8 runs: from 10 s (30 atoms, 4 k-points, cell with vacuum) to 95 s (42 atoms, 63 k-points, cell with vacuum) on 16 vCPUs (AMD EPYC), summing to 4.2 min.", "r²SCAN+rVV10 single point with band energies, 3 runs (cell with vacuum): from 20 s (18 atoms, 20 k-points, bands at 33 k-points) to 77 s (42 atoms, 12 k-points, bands at 20 k-points) on 16 vCPUs (AMD EPYC), summing to 2.2 min.", "r²SCAN+rVV10 single point with band energies, 2 runs (3 atoms, bands at 1 k-point): 3 s (100 k-points) and 4 s (243 k-points) on 4 vCPUs (AMD EPYC).", "HSE06 single point with band energies (3 atoms, 243 k-points, bands at 5 k-points): 19 s on 16 vCPUs (AMD EPYC).", "HSE06 single point, 3 runs (cell with vacuum): from 55 s (12 atoms, 9 k-points) to 5.9 min (30 atoms, 4 k-points) on 16 vCPUs (AMD EPYC), summing to 12 min.", "Together these used 6.5 vCPU-hours.", "These runs were for 3 cuts of its faces together."]}}